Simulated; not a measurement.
{"formula": "Cs2LaGaCl6", "space_group": "Fm-3m", "property": "electric field gradients and quadrupole couplings", "method": {"name": "r²SCAN+rVV10", "program": "dft", "known_error": "In our tests on 74 crystals, 83 quadrupole couplings of various elements lay typically 10% from the measured ones, and within 25% four times in five, though small ones can be far off."}, "notes": ["The gradients are for atoms at rest. Vzz is the tensor's principal value of largest size. A coupling is the size of eQVzz/h, for the isotope's tabulated quadrupole moment Q (Stone, IAEA, INDC(NDS)-0833, 2021).", "The remaining notes are on the crystal's structure and ground state.", "The gap of a halide in r²SCAN+rVV10 is typically 25 to 35% too narrow, by our tests."], "values": {"sites": {"Cs": {"Vzz_1e21_V_per_m2": 0.0}, "La": {"Vzz_1e21_V_per_m2": 0.0}, "Ga": {"Vzz_1e21_V_per_m2": 0.0}, "Cl": {"Vzz_1e21_V_per_m2": 2.35, "asymmetry": 0.0, "Vzz_axis": "along ⟨100⟩ (along its bonds to Ga and La)", "isotope": "35Cl", "quadrupole_coupling_size_MHz": 4.65, "highest_NQR_line_MHz": 2.33}}}, "structure": {"cell": {"a": 11.206}, "sites": [["Cs", "8c", 0.25, 0.25, 0.25], ["La", "4a", 0, 0, 0], ["Ga", "4b", 0.5, 0.5, 0.5], ["Cl", "24e", 0.2459, 0, 0]], "relaxed_in": "r²SCAN+rVV10", "starting_structure": "a calculated one from the Alexandria database"}, "ground_state": {"method": "r²SCAN+rVV10", "program": "dft", "energy_above_hull_meV_per_atom": 117, "magnetic_order": "none"}, "notes_on_the_results": {"notes": ["Among the atoms of Cl, Vzz lies along 3 different directions.", "By Löwdin's projections, Cl's p orbital along the axis of Vzz holds 1.74 electrons, and the two across it 1.85 each on average. These counts move charge from anions to cations, so they compare only between sites with like neighbours, and to about 0.03 electron. In our tests an imbalance of under 0.2 electron followed the gradient poorly."]}, "run_times": {"this_property": ["r²SCAN+rVV10 single point with electric field gradients (10 atoms, 5×5×5 k-mesh): 19 s on 4 vCPUs (Intel Xeon).", "r²SCAN+rVV10 single point (10 atoms, 5×5×5 k-mesh): 22 s on 4 vCPUs (Intel Xeon).", "Together these used 2.7 vCPU-minutes."]}}